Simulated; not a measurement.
{"formula": "Sr2ErReO6", "space_group": "Fm-3m", "property": "magnetic ground state among collinear orders", "method": {"name": "r²SCAN", "program": "our DFT code", "known_error": "On oxides and halides that come out as metals without a U in our tests, it told rightly whether a magnet has a net moment or is an antiferromagnet in 25 of 44, and gave moments to 32 of 38 that have no magnetic order. Its competing phases and elements may have used one too. Put on one zero, their energies agreed within 0.13 meV per atom in nine of ten, but about one magnetic run in fifty ended in another state."}, "notes": ["The moments are spins alone, and a site's is that within a sphere whose radius is about 0.4 of its atom's shortest bond. That holds only a third to three quarters of a 4d or 5d ion's spin.", "The values with spin–orbit coupling rest on a further run, with no atom moved and the spins started along c. All the others leave it out. That run, and the one without it on the same k-points, are VASP's in r²SCAN, since our DFT code can't add it with our PAW files that hold 4f electrons in the core. VASP's hold them there too.", "The polarisation is averaged over about 0.1 eV.", "Er is calculated as trivalent, with its 4f electrons held in the core, so their moment and levels are left out. Its PAW file is pslibrary's, regenerated with an added f projector that was set by agreement with VASP.", "Without a U, r²SCAN can turn an insulating oxide or halide with moments into a metal.", "The ground state's values with spin–orbit coupling are our DFT code's without it, plus the changes that VASP finds in r²SCAN, since our DFT code can't add it with our PAW files that hold 4f electrons in the core.", "The magnetic orders were compared without spin–orbit coupling, which is strong on Re, and can change which is lowest.", "r²SCAN can give a metal moments that are too large, or that the real one lacks, and can choose the wrong order."], "caution": "Some of these results are doubtful; see the notes after them.", "values": {"magnetic_order_without_4f_moments": "ferromagnetic", "kind_of_order_is_decided_in_this_method": false, "net_moment_without_4f_moments_μB_per_formula_unit": 2.0, "magnetisation_without_4f_moments_T": 0.17, "site_moments_without_4f_moments_μB": {"Re": 0.91, "O": 0.03}, "spin_polarisation_at_fermi_level_percent_without_4f_moments": 100, "whole_band_gap_of_the_insulating_spin_eV": 3.15, "with_spin_orbit": {"sizes_of_spin_moments_without_4f_moments_μB": {"Re": 0.89}, "net_spin_moment_without_4f_moments_μB_per_formula_unit": 1.94}, "without_it_on_the_same_k_points": {"sizes_of_spin_moments_without_4f_moments_μB": {"Re": 0.93}, "net_spin_moment_without_4f_moments_μB_per_formula_unit": 2.0}, "list_of_orders": [{"order": "parallel spins", "energy_meV_per_magnetic_atom": 0}, {"order": "spins opposed in 1/4 of the Re–Re pairs at 5.82 Å", "energy_meV_per_magnetic_atom": 2.7}, {"order": "spins opposed in half of the Re–Re pairs at 5.82 Å", "energy_meV_per_magnetic_atom": 11.5}, {"order": "spins opposed in 2/3 of the Re–Re pairs at 5.82 Å", "energy_meV_per_magnetic_atom": 55}]}, "structure": {"cell": {"a": 8.225}, "sites": [["Sr", "8c", 0.25, 0.25, 0.25], ["Er", "4a", 0, 0, 0], ["Re", "4b", 0.5, 0.5, 0.5], ["O", "24e", 0.2632, 0, 0]], "relaxed_in": "r²SCAN", "starting_structure": "a calculated one from the Materials Project"}, "ground_state": {"method": "r²SCAN", "program": "our DFT code", "energy_above_hull_meV_per_atom": 44}, "notes_on_the_results": {"notes": ["By their coarse meshes of k-points, the list's energies can be several meV off.", "The magnetic order is undecided, since the lowest states are too close to rank with confidence. The values are for one of them.", "This is the lowest state found from nine collinear starts. The list's distances and energies, per Re, are from rougher runs with fewer k-points, on the structure relaxed from parallel spins. The best other state turns over less often than the simplest orders do, as with two layers up and two down. Against parallel spins, one of the simplest lies at +33 meV per Re with the full k-points, and any that had only a rougher run may lie lower. The list leaves out the state without moments, which lies at +328.", "The Re ions lie on a symmetry axis and, by a rough count from the net moment, may have their d level partly filled. Uniform strains that split it led to no clearly lower state, but no run started from a Jahn–Teller distortion that alternates from ion to ion. So r²SCAN could have missed a gap that needs such a distortion, or an order of the orbitals or charges.", "It is a half-metal, with its gap in the minority spin.", "Spin–orbit coupling takes the ground state's density of states at the Fermi level from 0.33 to 0.21 per eV per atom."]}}